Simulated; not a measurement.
{"formula": "Ba2CrO4", "space_group": "Pnma", "property": "infrared spectrum", "method": {"name": "r²SCAN+U (U = 1 eV on Cr), from the harmonic vibrations at Γ and the Born charges, with those charges from Berry phases, and with the electronic permittivity in HSE06", "program": "dft", "known_error": "In our tests of r²SCAN on 200 measured infrared and Raman lines of 41 crystals, half of the frequencies were within 1.6% and nine in ten within 7%, soft ones worst, but no intensity was compared with a measurement; none of those tests was on a magnet."}, "notes": ["In our tests HSE06's electronic permittivity was 5% below the measured one in MnO, and 7 to 25% below PBEsol+U's in four oxides.", "By symmetry, the optical modes are 13Ag + 8B1g + 13B2g + 8B3g, seen in Raman spectra alone; 12B1u + 7B2u + 12B3u, seen in infrared spectra alone; and 8Au, seen in neither.", "Only a few kinds of bond are examined in naming a mode's motion, so it may also stretch others.", "The magnetic order has less symmetry than the atoms, and the modes are averaged over its domains, so any splitting that it causes is left out.", "The lines are at their harmonic, transverse frequencies, and a negative one is imaginary. Stability away from Γ wasn't calculated. Intensities are areas, averaged over directions and for a mole of the formula as it's written. A relative one has the largest as 100, and is null where symmetry forbids the line. Brackets give the direction of the field that is absorbed. Only the main shares of the kinetic energy are given.", "The remaining notes are on the crystal's structure and ground state.", "In our tests on oxides, the gap in r²SCAN with a U missed measured ones by 0.5 eV on average, and was about as often too wide as too narrow.", "r²SCAN+U can choose the wrong magnetic order, or give one to a crystal that really has none."], "caution": "Some of these results are doubtful; see the notes after them.", "structure": {"cell": {"a": 7.637, "b": 5.9, "c": 10.526}, "sites": [["Ba", "4c", 0.0059, 0.25, 0.1961], ["Ba", "4c", 0.3494, 0.25, 0.9262], ["Cr", "4c", 0.2816, 0.25, 0.5783], ["O", "4c", 0.0107, 0.25, 0.9197], ["O", "4c", 0.1888, 0.25, 0.4217], ["O", "8d", 0.1915, 0.0046, 0.648]], "relaxed_in": "r²SCAN+U (U = 1 eV on Cr)", "starting_structure": "a calculated one from the Materials Project"}, "values": {"infrared_active_lines": 31, "strongest_line_cm-1": 684, "its_intensity_km_per_mol": 1175, "total_intensity_km_per_mol": 5337, "highest_polar_longitudinal_frequency_cm-1": 819, "lines": [{"frequency_cm-1": -8, "symmetry": "Au", "relative_intensity": null, "raman_active": false, "kinetic_energy": "Ba 48%, O 46%"}, {"frequency_cm-1": 52, "symmetry": "B1u (∥ c)", "relative_intensity": 0, "raman_active": false, "kinetic_energy": "Ba 72%, O 15%"}, {"frequency_cm-1": 55, "symmetry": "Ag", "relative_intensity": null, "raman_active": true, "kinetic_energy": "Ba 71%, O 23%"}, {"frequency_cm-1": 57, "symmetry": "B3g", "relative_intensity": null, "raman_active": true, "kinetic_energy": "Ba 65%, O 33%"}, {"frequency_cm-1": 60, "symmetry": "B1g", "relative_intensity": null, "raman_active": true, "kinetic_energy": "Ba 87%"}, {"frequency_cm-1": 61, "symmetry": "B2u (∥ b)", "relative_intensity": 7, "raman_active": false, "kinetic_energy": "O 63%, Ba 37%"}, {"frequency_cm-1": 62, "symmetry": "B3u (∥ a)", "relative_intensity": 0, "raman_active": false, "kinetic_energy": "Ba 95%"}, {"frequency_cm-1": 62, "symmetry": "B2g", "relative_intensity": null, "raman_active": true, "kinetic_energy": "Ba 91%"}, {"frequency_cm-1": 65, "symmetry": "Au", "relative_intensity": null, "raman_active": false, "kinetic_energy": "Ba 81%, O 18%"}, {"frequency_cm-1": 70, "symmetry": "B1g", "relative_intensity": null, "raman_active": true, "kinetic_energy": "Ba 75%, O 17%"}, {"frequency_cm-1": 74, "symmetry": "B3g", "relative_intensity": null, "raman_active": true, "kinetic_energy": "O 64%, Ba 36%", "motion": "turns CrO₄ groups"}, {"frequency_cm-1": 87, "symmetry": "Ag", "relative_intensity": null, "raman_active": true, "kinetic_energy": "Ba 92%"}, {"frequency_cm-1": 88, "symmetry": "B2u (∥ b)", "relative_intensity": 23, "raman_active": false, "kinetic_energy": "Ba 57%, O 34%"}, {"frequency_cm-1": 88, "symmetry": "B3g", "relative_intensity": null, "raman_active": true, "kinetic_energy": "Ba 82%, O 15%"}, {"frequency_cm-1": 90, "symmetry": "Ag", "relative_intensity": null, "raman_active": true, "kinetic_energy": "Ba 98%"}, {"frequency_cm-1": 91, "symmetry": "B2g", "relative_intensity": null, "raman_active": true, "kinetic_energy": "Ba 91%"}, {"frequency_cm-1": 98, "symmetry": "Au", "relative_intensity": null, "raman_active": false, "kinetic_energy": "Ba 52%, O 39%"}, {"frequency_cm-1": 98, "symmetry": "Ag", "relative_intensity": null, "raman_active": true, "kinetic_energy": "Ba 81%"}, {"frequency_cm-1": 100, "symmetry": "B1u (∥ c)", "relative_intensity": 5, "raman_active": false, "kinetic_energy": "Ba 78%"}, {"frequency_cm-1": 106, "symmetry": "B3u (∥ a)", "relative_intensity": 1, "raman_active": false, "kinetic_energy": "Ba 91%"}, {"frequency_cm-1": 110, "symmetry": "B3u (∥ a)", "relative_intensity": 0, "raman_active": false, "kinetic_energy": "Ba 98%"}, {"frequency_cm-1": 115, "symmetry": "B2g", "relative_intensity": null, "raman_active": true, "kinetic_energy": "Ba 89%"}, {"frequency_cm-1": 120, "symmetry": "B2u (∥ b)", "relative_intensity": 3, "raman_active": false, "kinetic_energy": "O 85%", "motion": "turns CrO₄ groups"}, {"frequency_cm-1": 124, "symmetry": "B1g", "relative_intensity": null, "raman_active": true, "kinetic_energy": "O 88%", "motion": "turns CrO₄ groups"}, {"frequency_cm-1": 133, "symmetry": "B1u (∥ c)", "relative_intensity": 7, "raman_active": false, "kinetic_energy": "O 75%, Ba 23%", "motion": "turns CrO₄ groups"}, {"frequency_cm-1": 135, "symmetry": "Ag", "relative_intensity": null, "raman_active": true, "kinetic_energy": "O 59%, Ba 33%"}, {"frequency_cm-1": 135, "symmetry": "B1g", "relative_intensity": null, "raman_active": true, "kinetic_energy": "O 58%, Cr 23%, Ba 19%", "motion": "shifts CrO₄ groups"}, {"frequency_cm-1": 135, "symmetry": "Au", "relative_intensity": null, "raman_active": false, "kinetic_energy": "O 72%"}, {"frequency_cm-1": 135, "symmetry": "B3g", "relative_intensity": null, "raman_active": true, "kinetic_energy": "O 68%, Cr 26%", "motion": "shifts CrO₄ groups"}, {"frequency_cm-1": 136, "symmetry": "B2g", "relative_intensity": null, "raman_active": true, "kinetic_energy": "Ba 56%, O 33%"}, {"frequency_cm-1": 142, "symmetry": "B1u (∥ c)", "relative_intensity": 18, "raman_active": false, "kinetic_energy": "Ba 50%, O 36%"}, {"frequency_cm-1": 149, "symmetry": "B1u (∥ c)", "relative_intensity": 3, "raman_active": false, "kinetic_energy": "Ba 85%"}, {"frequency_cm-1": 152, "symmetry": "B2u (∥ b)", "relative_intensity": 12, "raman_active": false, "kinetic_energy": "O 73%, Ba 20%", "motion": "turns CrO₄ groups"}, {"frequency_cm-1": 154, "symmetry": "B3u (∥ a)", "relative_intensity": 21, "raman_active": false, "kinetic_energy": "O 76%"}, {"frequency_cm-1": 157, "symmetry": "B2g", "relative_intensity": null, "raman_active": true, "kinetic_energy": "O 67%, Ba 28%", "motion": "turns CrO₄ groups"}, {"frequency_cm-1": 158, "symmetry": "B3g", "relative_intensity": null, "raman_active": true, "kinetic_energy": "O 79%", "motion": "turns CrO₄ groups"}, {"frequency_cm-1": 159, "symmetry": "Ag", "relative_intensity": null, "raman_active": true, "kinetic_energy": "O 56%, Cr 36%", "motion": "shifts CrO₄ groups"}, {"frequency_cm-1": 168, "symmetry": "Au", "relative_intensity": null, "raman_active": false, "kinetic_energy": "O 94%", "motion": "turns CrO₄ groups"}, {"frequency_cm-1": 168, "symmetry": "B2g", "relative_intensity": null, "raman_active": true, "kinetic_energy": "O 37%, Cr 32%, Ba 31%", "motion": "shifts CrO₄ groups"}, {"frequency_cm-1": 173, "symmetry": "B3u (∥ a)", "relative_intensity": 21, "raman_active": false, "kinetic_energy": "O 58%, Cr 22%, Ba 19%"}, {"frequency_cm-1": 177, "symmetry": "B1g", "relative_intensity": null, "raman_active": true, "kinetic_energy": "O 91%", "motion": "turns CrO₄ groups"}, {"frequency_cm-1": 187, "symmetry": "Ag", "relative_intensity": null, "raman_active": true, "kinetic_energy": "O 58%, Cr 29%", "motion": "shifts CrO₄ groups"}, {"frequency_cm-1": 188, "symmetry": "B1u (∥ c)", "relative_intensity": 5, "raman_active": false, "kinetic_energy": "O 58%, Cr 24%, Ba 18%"}, {"frequency_cm-1": 196, "symmetry": "B3u (∥ a)", "relative_intensity": 3, "raman_active": false, "kinetic_energy": "Cr 53%, O 40%", "motion": "shifts CrO₄ groups"}, {"frequency_cm-1": 206, "symmetry": "B2g", "relative_intensity": null, "raman_active": true, "kinetic_energy": "O 50%, Cr 43%", "motion": "shifts CrO₄ groups"}, {"frequency_cm-1": 249, "symmetry": "Au", "relative_intensity": null, "raman_active": false, "kinetic_energy": "O 99%", "motion": "bends CrO₄ groups"}, {"frequency_cm-1": 255, "symmetry": "B2u (∥ b)", "relative_intensity": 0, "raman_active": false, "kinetic_energy": "O 100%", "motion": "bends CrO₄ groups"}, {"frequency_cm-1": 262, "symmetry": "Ag", "relative_intensity": null, "raman_active": true, "kinetic_energy": "O 91%", "motion": "bends CrO₄ groups"}, {"frequency_cm-1": 271, "symmetry": "B1g", "relative_intensity": null, "raman_active": true, "kinetic_energy": "O 96%", "motion": "bends CrO₄ groups"}, {"frequency_cm-1": 280, "symmetry": "B3g", "relative_intensity": null, "raman_active": true, "kinetic_energy": "O 98%", "motion": "bends CrO₄ groups"}, {"frequency_cm-1": 282, "symmetry": "B2g", "relative_intensity": null, "raman_active": true, "kinetic_energy": "O 90%", "motion": "bends CrO₄ groups"}, {"frequency_cm-1": 284, "symmetry": "B3u (∥ a)", "relative_intensity": 1, "raman_active": false, "kinetic_energy": "O 98%", "motion": "bends CrO₄ groups"}, {"frequency_cm-1": 291, "symmetry": "Au", "relative_intensity": null, "raman_active": false, "kinetic_energy": "O 61%, Cr 38%", "motion": "bends CrO₄ groups"}, {"frequency_cm-1": 294, "symmetry": "B2u (∥ b)", "relative_intensity": 9, "raman_active": false, "kinetic_energy": "O 58%, Cr 40%", "motion": "bends CrO₄ groups"}, {"frequency_cm-1": 294, "symmetry": "B1u (∥ c)", "relative_intensity": 10, "raman_active": false, "kinetic_energy": "O 69%, Cr 30%", "motion": "bends CrO₄ groups"}, {"frequency_cm-1": 313, "symmetry": "Ag", "relative_intensity": null, "raman_active": true, "kinetic_energy": "O 78%, Cr 21%", "motion": "bends CrO₄ groups"}, {"frequency_cm-1": 316, "symmetry": "B1u (∥ c)", "relative_intensity": 3, "raman_active": false, "kinetic_energy": "O 74%, Cr 25%", "motion": "bends CrO₄ groups"}, {"frequency_cm-1": 316, "symmetry": "B3u (∥ a)", "relative_intensity": 4, "raman_active": false, "kinetic_energy": "O 74%, Cr 24%", "motion": "bends CrO₄ groups"}, {"frequency_cm-1": 318, "symmetry": "B3g", "relative_intensity": null, "raman_active": true, "kinetic_energy": "O 72%, Cr 27%", "motion": "bends CrO₄ groups"}, {"frequency_cm-1": 319, "symmetry": "B1g", "relative_intensity": null, "raman_active": true, "kinetic_energy": "O 70%, Cr 26%", "motion": "bends CrO₄ groups"}, {"frequency_cm-1": 321, "symmetry": "B2g", "relative_intensity": null, "raman_active": true, "kinetic_energy": "O 83%", "motion": "bends CrO₄ groups"}, {"frequency_cm-1": 344, "symmetry": "B3u (∥ a)", "relative_intensity": 13, "raman_active": false, "kinetic_energy": "O 78%, Cr 20%", "motion": "bends CrO₄ groups"}, {"frequency_cm-1": 353, "symmetry": "B1u (∥ c)", "relative_intensity": 0, "raman_active": false, "kinetic_energy": "O 84%", "motion": "bends CrO₄ groups"}, {"frequency_cm-1": 367, "symmetry": "Ag", "relative_intensity": null, "raman_active": true, "kinetic_energy": "O 77%, Cr 20%", "motion": "bends CrO₄ groups"}, {"frequency_cm-1": 379, "symmetry": "B2g", "relative_intensity": null, "raman_active": true, "kinetic_energy": "O 83%", "motion": "bends CrO₄ groups"}, {"frequency_cm-1": 646, "symmetry": "Ag", "relative_intensity": null, "raman_active": true, "kinetic_energy": "O 74%, Cr 26%", "motion": "stretches Cr–O antisymmetrically"}, {"frequency_cm-1": 657, "symmetry": "B2g", "relative_intensity": null, "raman_active": true, "kinetic_energy": "O 74%, Cr 26%", "motion": "stretches Cr–O antisymmetrically"}, {"frequency_cm-1": 662, "symmetry": "B1u (∥ c)", "relative_intensity": 62, "raman_active": false, "kinetic_energy": "O 76%, Cr 24%", "motion": "stretches Cr–O antisymmetrically"}, {"frequency_cm-1": 683, "symmetry": "B1g", "relative_intensity": null, "raman_active": true, "kinetic_energy": "O 71%, Cr 29%", "motion": "stretches Cr–O antisymmetrically"}, {"frequency_cm-1": 684, "symmetry": "B2u (∥ b)", "relative_intensity": 100, "raman_active": false, "kinetic_energy": "O 71%, Cr 29%", "motion": "stretches Cr–O antisymmetrically"}, {"frequency_cm-1": 684, "symmetry": "Au", "relative_intensity": null, "raman_active": false, "kinetic_energy": "O 71%, Cr 28%", "motion": "stretches Cr–O antisymmetrically"}, {"frequency_cm-1": 687, "symmetry": "B3g", "relative_intensity": null, "raman_active": true, "kinetic_energy": "O 71%, Cr 29%", "motion": "stretches Cr–O antisymmetrically"}, {"frequency_cm-1": 700, "symmetry": "B3u (∥ a)", "relative_intensity": 85, "raman_active": false, "kinetic_energy": "O 73%, Cr 27%", "motion": "stretches Cr–O antisymmetrically"}, {"frequency_cm-1": 707, "symmetry": "Ag", "relative_intensity": null, "raman_active": true, "kinetic_energy": "O 71%, Cr 29%", "motion": "stretches Cr–O antisymmetrically"}, {"frequency_cm-1": 729, "symmetry": "B2g", "relative_intensity": null, "raman_active": true, "kinetic_energy": "O 75%, Cr 25%", "motion": "stretches Cr–O antisymmetrically"}, {"frequency_cm-1": 730, "symmetry": "B1u (∥ c)", "relative_intensity": 5, "raman_active": false, "kinetic_energy": "O 72%, Cr 28%", "motion": "stretches Cr–O antisymmetrically"}, {"frequency_cm-1": 732, "symmetry": "B3u (∥ a)", "relative_intensity": 28, "raman_active": false, "kinetic_energy": "O 82%, Cr 18%", "motion": "stretches Cr–O antisymmetrically"}, {"frequency_cm-1": 769, "symmetry": "B1u (∥ c)", "relative_intensity": 3, "raman_active": false, "kinetic_energy": "O 99%", "motion": "stretches Cr–O symmetrically"}, {"frequency_cm-1": 769, "symmetry": "Ag", "relative_intensity": null, "raman_active": true, "kinetic_energy": "O 98%", "motion": "stretches Cr–O symmetrically"}, {"frequency_cm-1": 777, "symmetry": "B3u (∥ a)", "relative_intensity": 0, "raman_active": false, "kinetic_energy": "O 93%", "motion": "stretches Cr–O"}, {"frequency_cm-1": 777, "symmetry": "B2g", "relative_intensity": null, "raman_active": true, "kinetic_energy": "O 94%", "motion": "stretches Cr–O"}]}, "ground_state": {"method": "r²SCAN+U", "program": "dft", "energy_above_hull_meV_per_atom": 0, "magnetic_order": "ferrimagnetic", "kind_of_order_is_decided_in_this_method": false}, "notes_on_the_results": {"notes": ["The second strongest line, at 700 cm⁻¹, is 85% as strong as the strongest, so a small error could make them change places.", "The Born charges, as means over directions and each element's atoms, are 2.85 for Ba, 3.39 for Cr and −2.27 for O. A line's dipole needn't follow from the mean Born charges, since their principal values run from 2.29 to 3.30 for Ba and from −3.87 to −1.39 for O.", "The lowest vibration at Γ, at 8i cm⁻¹, is too near zero to tell whether the crystal would distort.", "The remaining notes are on the crystal's structure and ground state.", "The magnetic order is undecided, since the lowest states are too close to rank with confidence.", "The gap depends on the order: in r²SCAN+U and on the same k-points, another state, with opposed spins and no net moment, has a gap that is 0.08 eV wider."]}, "run_times": {"this_property": ["r²SCAN+U finite-difference Γ-point phonons with their ground state (28 atoms, 36 k-points, spin-polarised): 1.8 h on 16 vCPUs (AMD EPYC).", "r²SCAN+U single point with Berry-phase polarisation, 105 runs (28 atoms, 60 k-points, spin-polarised): 2.2 to 10 min each on 16 vCPUs, summing to 6.4 h.", "HSE06 single point (28 atoms, 12 k-points, spin-polarised): 7.1 min on 16 vCPUs (AMD EPYC).", "HSE06 DFPT permittivity and Born charges with their ground state (28 atoms, 12 k-points, spin-polarised): 30 min on 32 vCPUs (AMD EPYC).", "Together these used 149 vCPU-hours."]}}